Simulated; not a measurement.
{"formula": "Ba13Mg2", "space_group": "P-1", "property": "orbital make-up of the electronic states", "method": {"name": "r²SCAN, with Löwdin's projections of the states", "program": "our DFT code", "known_error": "In our tests on 61 crystals, our DFT code and VASP agreed within 0.05 eV on a centre and 1 point on a share nine times in ten, but another choice of orbitals often changes a share by 10 to 60% of itself, and typically moves a centre by 0.1 eV, or by 0.3 for an early metal's d and 0.7 for a metal's p."}, "notes": ["Our DFT code projects the states on free atoms' orbitals, made orthogonal by Löwdin's method, and our own script averages over energy, so counts and shares are approximate.", "A shell's centre is the mean energy of the middle 80% of its filled states, over all its element's atoms, and its marks are the means around their 10% and 90% points. Its count includes its share of the bonds, so a formally empty shell has one too.", "Energies are from the Fermi level, and states are counted down to −17 eV. A shell may have gaps between its marks, so its centre is a mean and needn't be a level. Weight in a distant band can pull a mark far out, and the centre too.", "Densities of states are of both spins, and are converged to about 5%, except beside narrow peaks and in dips. Those at the Fermi level are averaged over about 0.1 eV, so beside a steep edge they take in its tail.", "The rest of the states lies in shells that aren't named, such as most elements' outer s, or in no orbital, as between the atoms. Most metals' empty p shells aren't projected on, so their neighbours' counts and shares take in part of that weight.", "The empty d shell of Ba is projected on for the shares, and not for the counts.", "The d shell of Ba is wide enough to take in part of the neighbours' states, so its weight at the Fermi level can be too high.", "These states are calculated without spin–orbit coupling, which would split Ba 5p."], "caution": "The crystal's structure or ground state is in some doubt; see the notes after the results.", "structure": {"cell": {"a": 8.416, "b": 10.644, "c": 11.71, "alpha": 62.62, "beta": 89.92, "gamma": 79.62}, "sites": [["Ba", "1a", 0, 0, 0], ["Ba", "2i", 0.0292, 0.5575, 0.6528], ["Ba", "2i", 0.1749, 1.0119, 0.64], ["Ba", "2i", 0.243, 0.6013, -0.0067], ["Ba", "2i", 0.2939, 0.117, 0.2346], ["Ba", "2i", 0.4189, 0.2127, 0.8422], ["Ba", "2i", 0.4953, 0.346, 0.416], ["Mg", "2i", 0.1897, 0.7292, 0.3233]], "relaxed_in": "r²SCAN", "starting_structure": "a calculated one from the Alexandria database"}, "values": {"filled_shells": {"Ba 5p": {"electrons_per_atom": 6.0, "centre_eV": -14.7, "lower_mark_eV": -14.9, "upper_mark_eV": -14.5}}, "states_at_the_fermi_level_per_eV_per_atom": 0.83, "mean_states_per_eV_per_atom_in_ranges_from_the_fermi_level": {"−1.5 to 0 eV": 1.0, "−0.3 to 0 eV": 1.18, "0 to 0.3 eV": 0.98, "0 to 1.5 eV": 1.77}, "shares_at_the_fermi_level_percent": {"Ba 5d": 81, "the rest": 19}, "states_at_the_fermi_level_per_eV_per_atom_of_its_element": {"Ba 5d": 0.78}}, "ground_state": {"method": "r²SCAN", "program": "our DFT code", "energy_above_hull_meV_per_atom": 21, "magnetic_order": "antiferromagnetic", "kind_of_order_is_decided_in_this_method": false}, "notes_on_the_results": {"notes": ["Within 1.5 eV of the Fermi level the density of states, per eV and atom and averaged over about 0.1 eV, is highest (2.17) at +1.25 eV. Within 1.5 eV of the Fermi level it is lowest (0.51) at −1.40 eV.", "The remaining notes are on the crystal's structure and ground state.", "The magnetic order is undecided, since the lowest states are too close to rank with confidence. Only some starts reach its moments, and DFT often gives such a metal moments that the real one lacks, so this one's may not be real."]}, "run_times": {"this_property": ["Our DFT code, r²SCAN single point with density of states, with its SCF unconverged, 2 runs (30 atoms, 48 k-points, 196-point k-mesh for the density of states, spin-polarised): 71 to 75 min each on 16 vCPUs (AMD EPYC).", "Our DFT code, r²SCAN single point with density of states, 2 runs (30 atoms, 48 k-points, 196-point k-mesh for the density of states, spin-polarised): 34 to 63 min each on 32 vCPUs.", "Together these used 91 vCPU-hours.", "Of these, the runs added for the analysis of the shells (methods run: r²SCAN) used 37 vCPU-hours.", "Of these, the runs added for the analysis of the Fermi level (methods run: r²SCAN) used 53 vCPU-hours.", "A calculation may also rest on runs that weren't added for it."]}}